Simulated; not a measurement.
{"formula": "CuPS3", "space_group": "P4_2/mnm", "property": "Bader charges", "method": {"name": "r²SCAN, with Bader's analysis of the density", "program": "our DFT code", "known_error": "In our tests on over 100 crystals, our DFT code's and VASP's mean charges of an element differed by 0.01 e in the median, and by about 0.3 e at most, in perchlorates, where our DFT code's match a calculation with all the electrons."}, "notes": ["Sites are numbered by element in the order of the structure's list, and are given only where an element's atoms differ by 0.05 e or more.", "A Bader charge is not an oxidation state: in a salt it's usually smaller, and in an alloy it also counts how the atoms share the space.", "Our own script averages the atoms' charges, and gives any maximum of the density on a bond between two like atoms of a non-metal or metalloid to those atoms.", "The remaining notes are on the crystal's structure and ground state.", "r²SCAN puts Cu's and Ag's filled d levels too high, so such a compound's gap is typically 0.6 to 1.1 eV too narrow, and can close."], "values": {"mean_charges_e": {"Cu": 0.56, "P": 1.42, "S": -0.66}, "charges_of_unlike_sites_e": {"S1": -0.52, "S2": -0.73}, "mean_basin_volumes_Å3": {"Cu": 13.8, "P": 11.1, "S": 26.8}}, "structure": {"cell": {"a": 5.318, "c": 14.904}, "sites": [["Cu", "4d", 0, 0.5, 0.25], ["P", "4e", 0, 0, 0.0957], ["S", "4f", 0.209, 0.209, 0], ["S", "8j", 0.2671, 0.2671, 0.3365]], "relaxed_in": "r²SCAN", "starting_structure": "a calculated one from the Materials Project"}, "ground_state": {"method": "r²SCAN", "program": "our DFT code", "energy_above_hull_meV_per_atom": 0, "magnetic_order": "none"}, "run_times": {"this_property": ["Our DFT code, r²SCAN single point with Bader charges (20 atoms, 100 k-points): 16 s on 4 vCPUs (AMD EPYC)."]}}